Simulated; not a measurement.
{"formula": "Ba2AgZn3Sn4", "space_group": "P-4m2", "property": "Mössbauer parameters", "of": {"nucleus": "119Sn"}, "method": {"name": "r²SCAN", "program": "dft", "known_error": "In our tests its isomer shifts missed 27 measured ones by 0.12 mm/s on average, and its splittings were typically a quarter off, and too large for tin(II)."}, "notes": ["The parameters are for atoms at rest. Velocities are for the γ ray of 23.87 keV. The splitting has the sign of eQVzz, for the excited level's tabulated quadrupole moment Q of −132 mb (Stone, IAEA, INDC(NDS)-0833, 2021). A site's number counts its element's sites in the structure's order.", "The isomer shift is against CaSnO₃ or SnO₂, from the density at the nucleus by a straight line that is fitted to the measured shifts of 27 sites. How well it ranks similar crystals hasn't been tested.", "Spin–orbit coupling is left out, which can move the gradients at and beside Sn. In our tests it moved some heavy elements' by next to nothing, and Bi's in Bi₂Se₃ by over half."], "structure": {"cell": {"a": 4.781, "c": 11.319}, "sites": [["Ba", "2g", 0, 0.5, 0.2444], ["Ag", "1a", 0, 0, 0], ["Zn", "1b", 0.5, 0.5, 0], ["Zn", "2g", 0, 0.5, 0.6344], ["Sn", "1c", 0.5, 0.5, 0.5], ["Sn", "1d", 0, 0, 0.5], ["Sn", "2g", 0, 0.5, 0.8711]], "relaxed_in": "r²SCAN", "starting_structure": "a calculated one from the Alexandria database"}, "values": {"sites": {"Sn1": {"isomer_shift_mm_per_s": 2.29, "quadrupole_splitting_mm_per_s": 1.63, "Vzz_1e21_V_per_m2": -19.6, "asymmetry": 0, "Vzz_axis": "along c"}, "Sn2": {"isomer_shift_mm_per_s": 2.31, "quadrupole_splitting_mm_per_s": 1.7, "Vzz_1e21_V_per_m2": -20.5, "asymmetry": 0, "Vzz_axis": "along c"}, "Sn3": {"isomer_shift_mm_per_s": 1.89, "quadrupole_splitting_mm_per_s": 0.23, "Vzz_1e21_V_per_m2": -2.63, "asymmetry": 0.52, "Vzz_axis": "at right angles to c"}}, "mean_isomer_shift_mm_per_s": 2.1}, "ground_state": {"method": "r²SCAN", "program": "dft", "energy_above_hull_meV_per_atom": 7, "magnetic_order": "none"}, "notes_on_the_results": {"notes": ["At Sn3, a coarser mesh of k-points changes the quadrupole splitting by 0.02 mm/s.", "By Löwdin's projections, Sn1's valence shell holds 1.61 s and 3.07 p electrons, of which the p orbital along the axis of Vzz holds 1.22 electrons, and the two across it 0.93 each on average; Sn2's valence shell holds 1.61 s and 3.05 p electrons, of which the p orbital along the axis of Vzz holds 1.21 electrons, and the two across it 0.92 each on average; Sn3's valence shell holds 1.52 s and 3.43 p electrons, of which the p orbital along the axis of Vzz holds 1.12 electrons, and the two across it 1.16 each on average. These counts move charge from anions to cations, so they compare only between sites with like neighbours, and to about 0.03 electron. In our tests such counts followed large changes of a gradient, but not always those of about 10%. In a few test crystals an s electron was worth about +3.6 mm/s of shift, and a p electron −0.4."]}, "run_times": {"this_property": ["r²SCAN single point with electric field gradients, 2 runs (10 atoms): 21 s (726 k-points) and 32 s (1,440 k-points) on 16 vCPUs (AMD EPYC).", "r²SCAN single point (10 atoms, 384 k-points): 45 s on 4 vCPUs (AMD EPYC).", "Together these used 17 vCPU-minutes."]}}